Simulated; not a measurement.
{"formula": "Ba6Bi2IBr3", "space_group": "C2/m", "property": "electric field gradients and quadrupole couplings", "method": {"name": "r²SCAN+rVV10", "program": "dft", "known_error": "In our tests on 74 crystals, 83 quadrupole couplings of various elements lay typically 10% from the measured ones, and within 25% four times in five, though small ones can be far off."}, "notes": ["The gradients are for atoms at rest. Vzz is the tensor's principal value of largest size. A coupling is the size of eQVzz/h, for the isotope's tabulated quadrupole moment Q (Stone, IAEA, INDC(NDS)-0833, 2021, and for Bi arXiv:2503.19488). A site's number counts its element's sites in the structure's order. The gradients are calculated with harder PAW data than usual, which can change the gradients at elements other than Bi by about a tenth.", "Spin–orbit coupling is left out, which can move the gradients at and beside Bi and I. In our tests it moved some heavy elements' by next to nothing, and Bi's in Bi₂Se₃ by over half."], "caution": "Some of these results are doubtful; see the notes after them.", "values": {"sites": {"Ba1": {"Vzz_1e21_V_per_m2": 4.75, "asymmetry": 0.09, "isotope": "137Ba", "quadrupole_coupling_size_MHz": 27.1, "highest_NQR_line_MHz": 13.6}, "Ba2": {"Vzz_1e21_V_per_m2": 6.15, "asymmetry": 0.9, "isotope": "137Ba", "quadrupole_coupling_size_MHz": 35.1, "highest_NQR_line_MHz": 19.8}, "Ba3": {"Vzz_1e21_V_per_m2": -6.48, "asymmetry": 0.37, "isotope": "137Ba", "quadrupole_coupling_size_MHz": 37.0, "highest_NQR_line_MHz": 18.9}, "Bi": {"Vzz_1e21_V_per_m2": 9.83, "asymmetry": 0.85, "Vzz_axis": "at 52° to its shortest bond (to Ba)", "isotope": "209Bi", "quadrupole_coupling_size_MHz": 100, "highest_NQR_line_MHz": 15.7}, "I": {"Vzz_1e21_V_per_m2": -5.77, "asymmetry": 0.72, "isotope": "127I", "quadrupole_coupling_size_MHz": 96.0, "highest_NQR_line_MHz": 26.6}, "Br1": {"Vzz_1e21_V_per_m2": -5.02, "asymmetry": 0.07, "isotope": "79Br", "quadrupole_coupling_size_MHz": 37.5, "highest_NQR_line_MHz": 18.7}, "Br2": {"Vzz_1e21_V_per_m2": -4.08, "asymmetry": 0.04, "isotope": "79Br", "quadrupole_coupling_size_MHz": 30.5, "highest_NQR_line_MHz": 15.2}}}, "structure": {"cell": {"a": 20.913, "b": 4.977, "c": 9.495, "beta": 100.38}, "sites": [["Ba", "4i", 0.1682, 0, 0.5781], ["Ba", "4i", 0.1702, 0, 0.0843], ["Ba", "4i", 0.5007, 0, 0.7396], ["Bi", "4i", 0.3367, 0, 0.6751], ["I", "2a", 0, 0, 0], ["Br", "2c", 0, 0, 0.5], ["Br", "4i", 0.3343, 0, 0.1676]], "relaxed_in": "r²SCAN+rVV10", "starting_structure": "a calculated one from the Alexandria database"}, "ground_state": {"method": "r²SCAN+rVV10", "program": "dft", "energy_above_hull_meV_per_atom": 46, "magnetic_order": "none"}, "notes_on_the_results": {"notes": ["By Löwdin's projections, Bi's p orbital along the axis of Vzz holds 1.32 electrons, and the two across it 1.31 each on average. These counts move charge from anions to cations, so they compare only between sites with like neighbours, and to about 0.03 electron. In our tests an imbalance of under 0.2 electron followed the gradient poorly.", "At Ba1, Ba2, Ba3, I, Br1 and Br2, a coarser mesh of k-points may change the gradient by up to a quarter, or by 0.04 × 10²¹ V/m² where it is small.", "Where the asymmetry is near 1, Vzz's sign and axis say little."]}, "run_times": {"this_property": ["r²SCAN+rVV10 single point with electric field gradients, 2 runs (12 atoms, 800 eV cutoff): 58 s (200 k-points) and 3.1 min (450 k-points) on 16 vCPUs (Intel Xeon).", "r²SCAN+rVV10 single point (12 atoms, 200 k-points): 32 s on 16 vCPUs (Intel Xeon).", "Together these used 74 vCPU-minutes."]}}